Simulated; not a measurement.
{"formula": "CsPb2InCl8", "space_group": "P-1", "property": "electric field gradients and quadrupole couplings", "method": {"name": "r²SCAN+rVV10", "program": "dft", "known_error": "In our tests on 74 crystals, 83 quadrupole couplings of various elements lay typically 10% from the measured ones, and within 25% four times in five, though small ones can be far off."}, "notes": ["The gradients are for atoms at rest. Vzz is the tensor's principal value of largest size. A coupling is the size of eQVzz/h, for the isotope's tabulated quadrupole moment Q (Stone, IAEA, INDC(NDS)-0833, 2021). A site's number counts its element's sites in the structure's order.", "Spin–orbit coupling is left out, which can move the gradients at and beside Pb and In. In our tests it moved some heavy elements' by next to nothing, and Bi's in Bi₂Se₃ by over half.", "We haven't compared a gradient at Pb with measurement, so the known error doesn't cover it.", "The remaining notes are on the crystal's structure and ground state.", "Without spin–orbit coupling, the gap in r²SCAN+rVV10 of a halide of Tl or Pb is typically about 10% too narrow.", "With spin–orbit coupling a gap in r²SCAN+rVV10 is usually too narrow, so it needn't be nearer the real one than the gap without."], "caution": "Some of these results are doubtful; see the notes after them.", "values": {"sites": {"Cs": {"Vzz_1e21_V_per_m2": -4.36, "asymmetry": 0.84, "isotope": "133Cs", "quadrupole_coupling_size_MHz": 0.361, "highest_NQR_line_MHz": 0.072}, "Pb": {"Vzz_1e21_V_per_m2": -16.8, "asymmetry": 0.65}, "In": {"Vzz_1e21_V_per_m2": -4.85, "asymmetry": 0.72, "isotope": "115In", "quadrupole_coupling_size_MHz": 90.5, "highest_NQR_line_MHz": 14.4}, "Cl1": {"Vzz_1e21_V_per_m2": 12.7, "asymmetry": 0.49, "Vzz_axis": "towards a neighbouring In", "isotope": "35Cl", "quadrupole_coupling_size_MHz": 25.2, "highest_NQR_line_MHz": 13.1}, "Cl2": {"Vzz_1e21_V_per_m2": 7.15, "asymmetry": 0.51, "Vzz_axis": "at 30° to its shortest bond (to Pb)", "isotope": "35Cl", "quadrupole_coupling_size_MHz": 14.1, "highest_NQR_line_MHz": 7.36}, "Cl3": {"Vzz_1e21_V_per_m2": 9.13, "asymmetry": 0.39, "Vzz_axis": "towards a neighbouring In", "isotope": "35Cl", "quadrupole_coupling_size_MHz": 18.0, "highest_NQR_line_MHz": 9.25}, "Cl4": {"Vzz_1e21_V_per_m2": -8.93, "asymmetry": 0.62, "Vzz_axis": "at 87° to its shortest bond (to In)", "isotope": "35Cl", "quadrupole_coupling_size_MHz": 17.6, "highest_NQR_line_MHz": 9.37}}}, "structure": {"cell": {"a": 6.484, "b": 6.702, "c": 8.591, "alpha": 86.9, "beta": 69.08, "gamma": 78.95}, "sites": [["Cs", "1a", 0, 0, 0], ["Pb", "2i", 0.3459, 0.4731, 0.2713], ["In", "1f", 0.5, 0, 0.5], ["Cl", "2i", 0.1395, 0.2575, 0.6233], ["Cl", "2i", 0.2648, 0.4613, 0.9738], ["Cl", "2i", 0.2844, 0.7211, 0.5994], ["Cl", "2i", 0.4172, 0.0371, 0.2282]], "relaxed_in": "r²SCAN+rVV10", "starting_structure": "a calculated one from the Alexandria database"}, "ground_state": {"method": "r²SCAN+rVV10", "program": "dft", "energy_above_hull_meV_per_atom": 46, "magnetic_order": "none"}, "notes_on_the_results": {"notes": ["By Löwdin's projections, Cl1's p orbital along the axis of Vzz holds 1.68 electrons, and the two across it 1.89 each on average; Cl3's p orbital along the axis of Vzz holds 1.70 electrons, and the two across it 1.86 each on average; Cl4's p orbital along the axis of Vzz holds 1.90 electrons, and the two across it 1.76 each on average. These counts move charge from anions to cations, so they compare only between sites with like neighbours, and to about 0.03 electron. In our tests such counts followed large changes of a gradient, but not always those of about 10%.", "Where the asymmetry is near 1, Vzz's sign and axis say little."]}, "run_times": {"this_property": ["r²SCAN+rVV10 single point with electric field gradients (12 atoms, 144 k-points): 8 s on 16 vCPUs (AMD EPYC).", "r²SCAN+rVV10 single point (12 atoms, 144 k-points): 26 s on 16 vCPUs (Intel Xeon).", "Together these used 9.1 vCPU-minutes."]}}